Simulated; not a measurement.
{"formula": "K2MgNpSe4", "space_group": "P2/m", "property": "effective masses", "method": {"name": "r²SCAN+rVV10 without spin–orbit coupling or phonons, as the bare bands' conductivity masses, averaged over each edge's carriers at 300 K", "program": "The DFT code and BoltzTraP2 26.3.1", "known_error": "We have no test on magnets or on bands as narrow as its electrons', whose masses depend strongly on the functional, and whose real carriers often hop as small polarons."}, "notes": ["A carrier's mass is the harmonic mean over directions.", "The distance to the next band is the least at one k-point, among the states within 0.1 eV of the edge.", "The moments are held in their order, which a real crystal may have lost at 300 K. Another order, even of nearly the same energy, can halve or double a heavy mass.", "Values are capped at 50 mₑ. A heavier mass is only rough, and the interpolation's noise can make it far too light.", "In reality an actinide's 5f bands are much changed by spin–orbit coupling and by correlation, which are left out, so the figures for any edge that is made of them are only a rough guide.", "The remaining notes are on the crystal's structure and ground state.", "A partly filled 5f shell has several states in r²SCAN, and a calculation can end in one that is up to 0.1 eV per atom above the lowest, with another gap and another ranking of the magnetic orders.", "The ground state's moments on neptunium are the spins alone, without the orbital moments that spin–orbit coupling brings. The real moments on neptunium, and their order, may be quite different, or they may vanish.", "r²SCAN puts the filled 5f levels of neptunium too high and the empty ones too low, so the real gap may be much wider than r²SCAN's.", "r²SCAN+rVV10 can choose the wrong magnetic order, or give one to a crystal that really has none."], "caution": "Some of these results are doubtful; see the notes after them.", "structure": {"cell": {"a": 7.03, "b": 4.167, "c": 7.911, "beta": 107.71}, "sites": [["K", "1a", 0, 0, 0], ["K", "1e", 0.5, 0.5, 0], ["Mg", "1f", 0, 0.5, 0.5], ["Np", "1g", 0.5, 0, 0.5], ["Se", "2m", 0.2316, 0, 0.6979], ["Se", "2n", 0.2615, 0.5, 0.2932]], "relaxed_in": "r²SCAN+rVV10", "starting_structure": "a calculated one from the Alexandria database"}, "values": {"electron_mass_mₑ": 14, "electron_masses_by_direction_mₑ": {"along b": 5.0, "at 7° from a": "over 50", "at 7° from the normal to the ab plane": "over 50"}, "electron_density_of_states_mass_mₑ": 14, "effective_density_of_conduction_states_at_300_K_per_cm3": 1.4e+21, "distance_to_the_next_conduction_band_of_its_spin_eV": 0.03, "hole_mass_mₑ": 2.0, "hole_masses_by_direction_mₑ": {"along b": 0.68, "at 3° from the normal to the bc plane": "over 50", "at 3° from c": "over 50"}, "hole_density_of_states_mass_mₑ": 4.4, "effective_density_of_valence_states_at_300_K_per_cm3": 2.4e+20, "distance_to_the_next_valence_band_of_its_spin_eV": 0.12}, "ground_state": {"method": "r²SCAN+rVV10", "program": "dft", "energy_above_hull_meV_per_atom": 13, "magnetic_order": "antiferromagnetic"}, "notes_on_the_results": {"notes": ["Electrons: 5.05 mₑ along b, 87 at 7° from a and 260 at 7° from the normal to the ab plane, with a harmonic mean of 14.1. Their density-of-states mass, with all bands and valleys, is 14.4 mₑ. At the edge's own wavevector, the next band of its spin lies 0.08 eV higher. Among the states within 0.1 eV of the edge, that vertical distance falls to about 0.03 eV.", "Holes: 0.68 mₑ along b, 54 at 3° from the normal to the bc plane and 150 at 3° from c, with a harmonic mean of 2.01. Their density-of-states mass, with all bands and valleys, is 4.45 mₑ. At the edge's own wavevector, the next band of its spin lies 0.36 eV lower. Among the states within 0.1 eV of the edge, that vertical distance falls to about 0.12 eV.", "The gap of these bands, 1.16 eV, is well under HSE06's, 2.16, so their edges may be other states than the real ones, or have other shapes.", "The magnetic cell is twice as large as the crystal's primitive cell. That folds the bands, so the next band can be the same one, brought from another wavevector."]}, "run_times": {"this_property": ["r²SCAN+rVV10 single point with band energies, 6 runs (16 atoms, 96 k-points, spin-polarised): from 1.8 min (bands at 1 k-point) to 8.2 min (bands at 320 k-points) on 16 vCPUs, summing to 26 min.", "BoltzTraP2, band interpolation and Boltzmann transport (16 atoms, 16 bands, 531 irreducible k-points): 7 s on 4 vCPUs (Intel Xeon).", "Together these used 6.8 vCPU-hours."]}}